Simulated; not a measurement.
{"formula": "CsTmCdTe3", "space_group": "Cmcm", "property": "the gap and the moments in a hybrid functional", "method": {"name": "a hybrid functional, starting from the crystal as relaxed in r²SCAN+rVV10", "program": "dft", "settings": {"hybrid": "r2SCANh"}, "run_in": "r²SCANh", "as_run": ["The DFT code calculated the crystal as relaxed in r²SCAN+rVV10, with no atom moved, in r²SCANh, which has 10% exact exchange at every range, with the rest of exchange and correlation from r²SCAN."], "in_general": "Bands and any moments are made self-consistent in the hybrid from the ground state's magnetic order, with atoms held and without spin–orbit coupling. The less a crystal screens, the more exact exchange it needs. In our tests against 125 nonmagnetic solids' measured gaps, HSE06 was mostly nearer where PBE0 gave under 5 eV, which averaged 0.5 too wide. PBE0 was nearer above. Beyond 6.5 eV both fell short. The DFT code gives the levels and the moments, and our own scripts find the band edges among them.", "caveats": ["The 4f electrons of Tm are held in the core, so these bands lack their levels, some of which may really lie inside a gap.", "Spin–orbit coupling, which is left out, may narrow this gap. In our tests on 257 tellurides, pooled over methods from PBE and r²SCAN to hybrids and G₀W₀, it took 0.2 eV off the gap in the median, and up to 0.6.", "Our PAW files hold the 4f electrons of Tm in the core, as those of a trivalent ion, so its 4f moments and levels are left out unless a method treats that shell by name."]}, "notes": ["The DFT code calculated the crystal as relaxed in r²SCAN+rVV10, with no atom moved, in r²SCANh, which has 10% exact exchange at every range, with the rest of exchange and correlation from r²SCAN.", "The 4f electrons of Tm are held in the core, so these bands lack their levels, some of which may really lie inside a gap."], "structure": {"cell": {"a": 4.453, "b": 16.736, "c": 11.683}, "sites": [["Cs", "4c", 0, 0.2509, 0.25], ["Tm", "4a", 0, 0, 0], ["Cd", "4c", 0, 0.5418, 0.25], ["Te", "4c", 0, 0.9363, 0.25], ["Te", "8f", 0, 0.3766, 0.5427]], "relaxed_in": "r²SCAN+rVV10", "starting_structure": "a measured one from the Crystallography Open Database"}, "values": {"band_gap_by_r²SCANh_in_eV": 2.36}, "notes_on_the_results": {"notes": ["Band gap (r²SCANh): 2.36 eV, indirect, from Γ to the zone-boundary point k = (0, 1, 0). The least direct gap is 2.42 eV, at Γ. Spin–orbit coupling, which is left out, may narrow this gap. In our tests on 257 tellurides, pooled over methods from PBE and r²SCAN to hybrids and G₀W₀, it took 0.2 eV off the gap in the median, and up to 0.6. r²SCAN+rVV10's own gap is 1.84 eV, and its least direct gap is 1.90 eV. Here k is in the reciprocal axes of the conventional cell."]}, "run_times": {"this_calculation": ["r²SCANh single point with band energies (12 atoms, 24 k-points, bands at 3 k-points): 3.4 min on 16 vCPUs (Intel Xeon)."]}}